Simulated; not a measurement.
{"formula": "ScCoPtIn", "space_group": "F-43m", "property": "relaxed structure and formation energy", "method": {"name": "r²SCAN", "program": "dft", "known_error": "On magnetic metals in our tests, it missed measured formation enthalpies by 0.08 eV per atom and volumes by 2% on average. Its competing phases and elements may have used any of our builds. Put on one zero, their energies agreed within 0.13 meV per atom in nine of ten, but about one magnetic run in fifty ended in another state."}, "notes": ["A learned potential took the relaxation's first steps, and DFT finished it. No distortion of lower symmetry was looked for, except any that an order of spins or orbitals brings, so the crystal may be unstable against one.", "The values with spin–orbit coupling rest on a further run, with no atom moved and the spins started along c. All the others leave it out.", "The hull is built from a list of measured and predicted phases of these elements, in the same method. Most of those were relaxed by a learned potential and then loosely by DFT, which in a few left the potential's cell as it was.", "In our tests the cohesive energies of 22 transition metals missed by 0.4 eV per atom on average, and a compound carries its elements' errors in proportion.", "The states at the Fermi level are averaged over about 0.1 eV.", "Our list of phases has no other structure of this formula, so none was compared.", "r²SCAN puts the magnetic metals Cr, Fe and Co too low in energy beside many of their compounds, so one that has been made can seem unstable, most of all where that element is among its competing phases. In our tests, the formation energies of CoSb, Co₂P, Zr₂Co, HfCo₂, FeGe, FeSi and Cr₃Si lay about 0.1 to 0.2 eV per atom above measured ones, but those of Pt's alloys with Cr or Fe (CrPt₃, FePt, FePt₃ and Fe₃Pt) lay about as far below.", "r²SCAN can give a metal moments that are too large, or that the real one lacks, and can choose the wrong order."], "caution": "Some of these results are doubtful; see the notes after them.", "values": {"formation_energy_eV_per_atom": -0.704, "energy_above_hull_meV_per_atom": 66, "cohesive_energy_eV_per_atom": 4.91, "band_gap_eV": 0.0, "states_at_fermi_level_per_eV_per_atom": 0.27, "unenhanced_sommerfeld_coefficient_mJ_per_K2_per_mol_of_atoms": 0.63, "density_g_per_cm3": 10.36, "volume_Å3_per_atom": 16.58, "magnetic_order": "antiferromagnetic", "kind_of_order_is_decided_in_this_method": true, "net_moment_μB_per_formula_unit": 0.0, "formation_energy_with_spin_orbit_eV_per_atom": -0.694, "band_gap_with_spin_orbit_eV": 0.0, "states_at_fermi_level_with_spin_orbit_per_eV_per_atom": 0.27, "dimensions_of_bonding": 3, "is_polar": false, "nearest_neighbours_Å": {"Pt–In": 2.78, "Sc–Co": 2.78}, "neighbours": {"Sc": "4 Co at 2.78 Å, 4 Pt at 2.78 Å and 6 In at 3.21 Å", "Co": "4 Sc at 2.78 Å, 4 In at 2.78 Å and 6 Pt at 3.21 Å", "Pt": "4 In at 2.78 Å, 4 Sc at 2.78 Å and 6 Co at 3.21 Å", "In": "4 Pt at 2.78 Å, 4 Co at 2.78 Å and 6 Sc at 3.21 Å"}, "lowest_mixture_of_other_formulas": [{"formula": "ScPtIn", "space_group": "P-62m", "share_of_atoms": 0.75, "formation_energy_eV_per_atom": -1.027, "structure_is_from": "the Materials Project"}, {"formula": "Co", "share_of_atoms": 0.25}], "energy_above_that_mixture_meV_per_atom": 66}, "structure": {"cell": {"a": 6.425}, "sites": [["Sc", "4a", 0, 0, 0], ["Co", "4c", 0.25, 0.25, 0.25], ["Pt", "4d", 0.75, 0.75, 0.75], ["In", "4b", 0.5, 0.5, 0.5]], "relaxed_in": "r²SCAN", "before_relaxation": {"source": "a calculated one from the Open Quantum Materials Database", "space_group": "F-43m", "cell": {"a": 6.438}, "sites": [["Sc", "4a", 0, 0, 0], ["Co", "4c", 0.25, 0.25, 0.25], ["Pt", "4d", 0.75, 0.75, 0.75], ["In", "4b", 0.5, 0.5, 0.5]]}}, "notes_on_the_results": {"notes": ["The formation energy is relative to hcp Sc (ferromagnetic in r²SCAN, unlike the real metal; the moments lower that metal by about 40 meV per Sc atom), ferromagnetic fcc Co (lower in r²SCAN than its usual form), fcc Pt and tetragonal In.", "In its magnetic order, a distortion strains the crystal by up to 0.2%, which is averaged out in the structure that is given.", "Its electrons could fill whole bands, but these overlap the next by at least 1.70 eV."]}, "run_times": {"relaxation_and_ground_state": ["The learned potential PET-OMat, first guess at the structure, which DFT may not use (4 atoms): 7 s on 4 vCPUs (AMD EPYC).", "r²SCAN single point, 8 runs: from 5 s (4 atoms, 8×8×8 k-mesh, light settings) to 43 s (8 atoms, 640 k-points, spin-polarised) on 4 vCPUs (Intel Xeon), summing to 2.5 min.", "r²SCAN relaxation (4 atoms, 8×8×8 k-mesh, spin-polarised, 4 steps): 12 s on 4 vCPUs (Intel Xeon).", "r²SCAN relaxation, 2 runs (spin-polarised, 4 steps): 13 s (8 atoms, 640 k-points) and 17 s (4 atoms, 15×15×15 k-mesh) on 16 vCPUs.", "r²SCAN single point with band energies (8 atoms, 640 k-points, bands at 160 k-points, spin-polarised): 41 s on 16 vCPUs (Intel Xeon).", "r²SCAN single point with density of states (8 atoms, 245 k-points, 1,960-point k-mesh for the density of states, spin-polarised): 23 s on 16 vCPUs (Intel Xeon).", "r²SCAN+SOC single point with density of states (8 atoms, 245 k-points, 1,960-point k-mesh for the density of states): 42 s on 16 vCPUs (Intel Xeon).", "Together these used 47 vCPU-minutes."]}}